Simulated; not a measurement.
{"formula": "Rb2BaHg2Se4", "space_group": "C2/m", "property": "Bader charges", "method": {"name": "r²SCAN+rVV10, with Bader's analysis of the density", "program": "our DFT code", "known_error": "In our tests on over 100 crystals, our DFT code's and VASP's mean charges of an element differed by 0.01 e in the median, and by about 0.3 e at most, in perchlorates, where our DFT code's match a calculation with all the electrons."}, "notes": ["Sites are numbered by element in the order of the structure's list, and are given only where an element's atoms differ by 0.05 e or more.", "A Bader charge is not an oxidation state: in a salt it's usually smaller, and in an alloy it also counts how the atoms share the space.", "Our own script averages the atoms' charges, and gives any maximum of the density on a bond between two like atoms of a non-metal or metalloid to those atoms.", "The values leave out spin–orbit coupling.", "The remaining notes are on the crystal's structure and ground state.", "Without spin–orbit coupling, a narrow gap in r²SCAN+rVV10 of a compound of Sb, Te, Hg or Tl can be too wide as well as too narrow."], "structure": {"cell": {"a": 17.005, "b": 4.46, "c": 8.26, "beta": 110.19}, "sites": [["Rb", "4i", 0.1278, 0, 0.5555], ["Ba", "2a", 0, 0, 0], ["Hg", "4i", 0.3329, 0, 0.0162], ["Se", "4i", 0.2109, 0, 0.189], ["Se", "4i", 0.4767, 0, 0.2623]], "relaxed_in": "r²SCAN+rVV10", "starting_structure": "a calculated one from the Alexandria database"}, "values": {"mean_charges_e": {"Rb": 0.81, "Ba": 1.42, "Hg": 0.3, "Se": -0.91}, "charges_of_unlike_sites_e": {"Se1": -0.81, "Se2": -1.02}, "mean_basin_volumes_Å3": {"Rb": 29.8, "Ba": 26.6, "Hg": 25.8, "Se": 38.4}}, "ground_state": {"method": "r²SCAN+rVV10", "program": "our DFT code", "energy_above_hull_meV_per_atom": 15, "magnetic_order": "none"}, "run_times": {"this_property": ["Our DFT code, r²SCAN+rVV10 single point with Bader charges (9 atoms, 144 k-points): 38 s on 4 vCPUs (Intel Xeon)."]}}